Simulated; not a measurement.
{"formula": "YB4", "space_group": "P4/mbm", "property": "Raman spectrum", "method": {"name": "harmonic modes at Γ, from force constants by perturbation theory in r²SCAN", "program": "The DFT code, with our own scripts for the modes and their symmetries", "known_error": "In our tests on 8 metals, half of 23 measured Raman lines were met within 2.1%, but three were 13 to 15% off."}, "notes": ["The lines' areas aren't calculated.", "The k-points can move a metal's low modes far: in our tests a denser mesh raised one by half in one metal, and made a large imaginary one real in another."], "caution": "Some of these results are doubtful; see the notes after them.", "structure": {"cell": {"a": 7.103, "c": 4.018}, "sites": [["Y", "4g", 0.1819, 0.6819, 0], ["B", "4e", 0, 0, 0.2032], ["B", "4h", 0.4127, 0.9127, 0.5], ["B", "8j", 0.0385, 0.1757, 0.5]], "relaxed_in": "r²SCAN", "starting_structure": "a calculated one from the Materials Project"}, "values": {"lines_allowed_by_symmetry": 19, "strongest_line_cm-1": null, "strongest_line_percent_of_area": null, "strongest_line_efficiency_1e-9_per_cm_per_sr": null, "total_efficiency_1e-9_per_cm_per_sr": null, "lines": [{"frequency_cm-1": 136, "symmetry": "A1g", "kinetic_energy_and_motion": "Y 100%"}, {"frequency_cm-1": 143, "symmetry": "Eg", "kinetic_energy_and_motion": "Y 100%"}, {"frequency_cm-1": 165, "symmetry": "B2g", "kinetic_energy_and_motion": "Y 100%"}, {"frequency_cm-1": 168, "symmetry": "B1g", "kinetic_energy_and_motion": "Y 100%"}, {"frequency_cm-1": 388, "symmetry": "Eg", "kinetic_energy_and_motion": "B 100%"}, {"frequency_cm-1": 537, "symmetry": "A1g", "kinetic_energy_and_motion": "B 100%"}, {"frequency_cm-1": 562, "symmetry": "Eg", "kinetic_energy_and_motion": "B 100%"}, {"frequency_cm-1": 590, "symmetry": "Eg", "kinetic_energy_and_motion": "B 100%"}, {"frequency_cm-1": 601, "symmetry": "B1g", "kinetic_energy_and_motion": "B 100%; stretches B–B"}, {"frequency_cm-1": 658, "symmetry": "B2g", "kinetic_energy_and_motion": "B 100%; stretches B–B"}, {"frequency_cm-1": 690, "symmetry": "B1g", "kinetic_energy_and_motion": "B 100%"}, {"frequency_cm-1": 727, "symmetry": "Eg", "kinetic_energy_and_motion": "B 100%; stretches B–B"}, {"frequency_cm-1": 740, "symmetry": "Eg", "kinetic_energy_and_motion": "B 100%; stretches B–B"}, {"frequency_cm-1": 760, "symmetry": "B2g", "kinetic_energy_and_motion": "B 100%; stretches B–B"}, {"frequency_cm-1": 785, "symmetry": "A1g", "kinetic_energy_and_motion": "B 100%; stretches B–B"}, {"frequency_cm-1": 948, "symmetry": "B2g", "kinetic_energy_and_motion": "B 100%; stretches B–B"}, {"frequency_cm-1": 975, "symmetry": "B1g", "kinetic_energy_and_motion": "B 100%; stretches B–B"}, {"frequency_cm-1": 980, "symmetry": "A1g", "kinetic_energy_and_motion": "B 100%; stretches B–B"}, {"frequency_cm-1": 1232, "symmetry": "A1g", "kinetic_energy_and_motion": "B 100%; stretches B–B"}], "optical_modes_by_where_symmetry_allows_them": {"Raman": "5A1g + 4B1g + 4B2g + 6Eg", "infrared": "3A2u + 9Eu", "neither Raman nor infrared": "2A1u + 5A2g + 3B1u + B2u"}}, "ground_state": {"method": "r²SCAN", "program": "dft", "energy_above_hull_meV_per_atom": 0, "magnetic_order": "none"}, "notes_on_the_results": {"notes": ["In r²SCAN the crystal has no gap, so any laser would be in resonance.", "A separate calculation of its harmonic spectrum, by frozen waves, found no imaginary mode at its own wavevectors."]}, "run_times": {"this_property": ["r²SCAN DFPT Γ-point phonons with their ground state (20 atoms, 432 k-points): 6.1 min on 16 vCPUs (AMD EPYC)."]}}